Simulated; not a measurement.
{"formula": "CoRhSn4", "space_group": "C2/c", "property": "electric field gradients and quadrupole couplings", "method": {"name": "r²SCAN", "program": "dft", "known_error": "In our tests on 74 crystals, none a known magnet or with a U, 83 quadrupole couplings lay typically 10% from the measured ones, but small ones can be far off, and in four salts with nearly degenerate d orbitals Fe's Mössbauer splittings were mostly 1.6 to 3 times too large."}, "notes": ["The gradients are for atoms at rest. Vzz is the tensor's principal value of largest size. A coupling is the size of eQVzz/h, for the isotope's tabulated quadrupole moment Q (Stone, IAEA, INDC(NDS)-0833, 2021). A site's number counts its element's sites in the structure's order.", "Spin–orbit coupling is left out, which can move the gradients at and beside Sn. In our tests it moved some heavy elements' by next to nothing, and Bi's in Bi₂Se₃ by over half.", "The gradients are those of the magnetic state, whose order, uneven filling of the orbitals or slight distortion can give a site a gradient or an asymmetry that the structure's symmetry forbids. Where it makes a site's atoms differ, the largest is given. An NQR line leaves out the hyperfine field of that order, which would split it.", "The remaining notes are on the crystal's structure and ground state.", "r²SCAN puts the magnetic metals Cr, Fe and Co too low in energy beside many of their compounds, so one that has been made can seem unstable, most of all where that element is among its competing phases. r²SCAN puts grey tin, the reference for Sn, about 0.1 eV per atom too far below white tin, the metal (against the real difference in Mehl et al., arXiv:2010.07168). So a metal's formation energy can be about 0.1 eV too high for each Sn atom, as our fit to measured intermetallics also finds, with a wide scatter. That changes its energy above the hull only where elemental Sn is a competing phase."], "caution": "Some of these results are doubtful; see the notes after them.", "structure": {"cell": {"a": 8.396, "b": 14.299, "c": 5.77, "beta": 132.58}, "sites": [["Co", "4e", 0, 0.2039, 0.25], ["Rh", "4e", 0, 0.5308, 0.25], ["Sn", "8f", 0.1601, 0.3335, 0.6509], ["Sn", "8f", 0.1729, 0.0691, 0.6465]], "relaxed_in": "r²SCAN", "starting_structure": "a calculated one from the Alexandria database"}, "values": {"sites": {"Co": {"Vzz_1e21_V_per_m2": 6.01, "asymmetry": 0.02, "Vzz_axis": "at 69° to its shortest bond (to Sn)", "isotope": "59Co", "quadrupole_coupling_size_MHz": 61.0, "highest_NQR_line_MHz": 13.1}, "Rh": {"Vzz_1e21_V_per_m2": 1.67, "asymmetry": 0.81}, "Sn1": {"Vzz_1e21_V_per_m2": 26.7, "asymmetry": 0.97}, "Sn2": {"Vzz_1e21_V_per_m2": -18.0, "asymmetry": 0.82}}}, "ground_state": {"method": "r²SCAN", "program": "dft", "energy_above_hull_meV_per_atom": 137, "magnetic_order": "antiferromagnetic"}, "notes_on_the_results": {"notes": ["By Löwdin's projections, Co's d orbitals hold 8.06 electrons, and dxy + dx²−y² − (dxz + dyz)/2 − dz² is +0.11, with z along the axis of Vzz. These counts move charge from anions to cations, so they compare only between sites with like neighbours, and to about 0.03 electron. A positive imbalance makes Vzz more positive, but uneven p orbitals, which aren't counted, often outweigh it.", "At Rh, Sn1 and Sn2, a coarser mesh of k-points may change the gradient by up to a quarter, or by 0.04 × 10²¹ V/m² where it is small.", "Where the asymmetry is near 1, Vzz's sign and axis say little.", "The remaining notes are on the crystal's structure and ground state.", "DFT often gives a metal weak moments that the real one lacks, so this one's may not be real."]}, "run_times": {"this_property": ["r²SCAN single point with electric field gradients, 2 runs (24 atoms, spin-polarised): 4.9 min (192 k-points) and 9.6 min (384 k-points) on 16 vCPUs (Intel Xeon).", "r²SCAN single point (24 atoms, 180 k-points, spin-polarised): 6.5 min on 16 vCPUs (Intel Xeon).", "Together these used 5.6 vCPU-hours."]}}